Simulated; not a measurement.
{"formula": "La4Ti5Te3O24", "space_group": "P1", "property": "spin–orbit splittings at the band edges", "method": {"name": "r²SCAN with spin–orbit coupling", "program": "dft", "known_error": "In our tests on 11 semiconductors with no atom heavier than tellurium, r²SCAN's split-off energies were typically 5% under the measured ones (in Carrier and Wei, arXiv:cond-mat/0403409), while its gaps are usually too narrow, and its spin splittings have had only one test against measurement (Sakano et al., arXiv:1205.3005)."}, "notes": ["The bands, and so the gap, were made self-consistent with spin–orbit coupling, with no atom moved.", "Coordinates of k are in the reciprocal axes of the conventional cell.", "The remaining notes are on the crystal's structure and ground state.", "The gap in r²SCAN is typically 20 to 30% too narrow, by our tests."], "caution": "The crystal's structure or ground state is in some doubt; see the notes after the results.", "values": {"r²SCAN_gap_without_the_coupling_eV": 2.33, "r²SCAN_gap_with_the_coupling_eV": 2.33, "valence_top_at": "near k = (0, 0.46, −0.54)", "conduction_bottom_at": "near k = (0.02, 0.06, −0.02)", "valence_spin_splitting_meV": 1, "valence_spin_splitting_coefficient_α_eV_Å": "under 0.05", "conduction_spin_splitting_meV": 2, "conduction_spin_splitting_coefficient_α_eV_Å": "under 0.05"}, "structure": {"cell": {"a": 7.175, "b": 7.343, "c": 10.601, "alpha": 112.32, "beta": 109.23, "gamma": 91.22}, "sites": [["La", "1a", 0, 0, 0], ["La", "1a", 0.0374, 0.407, 0.4521], ["La", "1a", 0.51, 0.9926, 0.5022], ["La", "1a", 0.5639, 0.408, -0.0386], ["Ti", "1a", 0.1071, 0.5837, 0.1425], ["Ti", "1a", 0.1108, 0.0046, 0.6493], ["Ti", "1a", 0.6049, 0.5199, 0.6227], ["Ti", "1a", 0.6226, 0.0162, 0.167], ["Ti", "1a", 0.9437, 0.8636, 0.3349], ["Te", "1a", 0.442, 0.8446, 0.8251], ["Te", "1a", 0.4239, 0.3779, 0.2903], ["Te", "1a", 0.9618, 0.3713, 0.8039], ["O", "1a", 0.1002, 0.1117, 0.513], ["O", "1a", 0.0748, 0.6809, 1.0062], ["O", "1a", 0.1821, 0.9026, 0.8198], ["O", "1a", 0.1432, 0.3864, 0.249], ["O", "1a", 0.1986, 0.8205, 0.3091], ["O", "1a", 0.2228, 0.2815, 0.8207], ["O", "1a", 0.3528, 0.0995, 0.1526], ["O", "1a", 0.3341, 0.5889, 0.6706], ["O", "1a", 0.3988, -0.0229, 0.6925], ["O", "1a", 0.3797, 0.491, 0.1491], ["O", "1a", 0.4248, 0.2873, 0.4424], ["O", "1a", 0.5052, 0.7616, -0.0136], ["O", "1a", 0.515, 0.629, 0.4567], ["O", "1a", 0.6034, 0.0896, -0.0147], ["O", "1a", 0.6682, 0.9267, 0.3142], ["O", "1a", 0.6289, 0.3608, 0.7312], ["O", "1a", 0.6817, 0.3155, 0.2858], ["O", "1a", 0.6895, 0.7814, 0.7922], ["O", "1a", 0.8679, 0.0792, 0.6767], ["O", "1a", 0.8557, 0.615, 0.1734], ["O", "1a", 0.8987, 0.0298, 0.2109], ["O", "1a", 0.8325, 0.4828, 0.5964], ["O", "1a", 0.9382, 0.3178, 0.9635], ["O", "1a", 0.9902, 0.7647, 0.4844]], "relaxed_in": "r²SCAN", "starting_structure": "a calculated one from the Materials Project"}, "ground_state": {"method": "r²SCAN", "program": "dft", "energy_above_hull_meV_per_atom": 7, "magnetic_order": "none"}, "notes_on_the_results": {"notes": ["Without the coupling, neither edge is a threefold level that lies clear of the other bands, so no split-off energy is given.", "Spins at the valence edge: the band's two branches lie within 1 meV of each other. Near the zone-boundary point k = (0, 0.5, −0.5) they have no splitting that is linear in k, or one with a coefficient under 0.05 eV Å. The fit gives about 0.019, which is too small to be resolved here.", "Spins at the conduction edge: the band's two branches lie 2.0 meV apart. The edge lies 0.059 Å⁻¹ from Γ, where time reversal makes them meet, and under 1 meV lower than the band there. Near Γ they have no splitting that is linear in k, or one with a coefficient under 0.05 eV Å. The fit gives about 0.032, which is too small to be resolved here.", "The remaining notes are on the crystal's structure and ground state.", "The crystal's relaxation moved far from the starting structure."]}, "run_times": {"this_property": ["r²SCAN+SOC single point with band energies (36 atoms, 30 k-points, with a search for the band edges over many further k-points): 3.9 min on 16 vCPUs (AMD EPYC)."]}}